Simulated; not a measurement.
{"formula": "TiNiSi", "space_group": "Pnma", "property": "surface energy and work function", "of": {"face": "(0 0 1)", "termination": "Ni, with Si at 0.43 Å beneath it as cut"}, "method": {"name": "r²SCAN on a slab", "program": "dft", "known_error": "In our r²SCAN tests, work functions were 0.2 eV too low on average and up to 0.7 (37 faces of 16 crystals), and five elements' mean surface energies within 21% of measurement; compounds' are untested."}, "notes": ["The slab has no spin, so any moment that Ni would take up at the face is left out.", "The surface stress is rough: in our test on one face of a metal, it went from 0.8 to 1.9 N/m with the mesh and the thickness.", "The slab is bare and stoichiometric. A learned potential (PET-OMat) chose its cut and starting positions, from which r²SCAN relaxed it. A reconstruction may have been missed, and no other thickness was tried."], "caution": "The crystal's structure or ground state is in some doubt; see the notes after the results.", "values": {"surface_energy_J_per_m2": 2.72, "work_function_eV": 4.44, "tensile_surface_stress_averaged_over_directions_N_per_m": 1.7, "outer_atoms_move_out_from_slab_middle_A": {"Ni": -0.22}}, "structure": {"cell": {"a": 6.128, "b": 3.642, "c": 6.967}, "sites": [["Ti", "4c", 0.0218, 0.25, 0.1814], ["Ni", "4c", 0.1401, 0.25, 0.5603], ["Si", "4c", 0.2667, 0.25, 0.8787]], "relaxed_in": "r²SCAN", "starting_structure": "a measured one from the Crystallography Open Database", "slab": {"atoms": 24, "thickness_A": 13.9, "surface_cell": {"a": 3.64, "b": 6.13, "gamma": 90.0}}}, "ground_state": {"method": "r²SCAN", "program": "dft", "energy_above_hull_meV_per_atom": 0, "magnetic_order": "none"}, "notes_on_the_results": {"notes": ["The cut breaks 17.9 Ni–Si (2.29 Å), 17.9 Ti–Ni (2.74 to 2.88 Å), 9.0 Ni–Ni (2.64 Å), 9.0 Ti–Si (2.59 Å) and 9.0 Ti–Ti (3.13 Å) bonds per nm², for the two new faces together.", "Another cut of this face gives 2.84 J/m².", "The remaining notes are on the crystal's structure and ground state.", "Learned potentials relaxed some other structures of this formula and put them higher, and DFT didn't calculate them, so one may still be lower."]}, "run_times": {"this_property": ["The learned potential PET-OMat, first guess at the structure, which DFT may not use (12 atoms): 10 s on 4 vCPUs (Intel Xeon).", "The learned potential PET-OMat, screening and relaxations of candidate slabs, 4 runs (at most 112 atoms): from 36 s (1 face) to 3.5 min (13 faces) on 16 vCPUs, summing to 5.6 min.", "r²SCAN relaxation in a fixed cell, 5 runs (cell with vacuum): from 30 s (24 atoms, 60 k-points, 4 steps) to 2.1 min (48 atoms, 30 k-points, 6 steps) on 16 vCPUs, summing to 5.1 min.", "r²SCAN single point, 8 runs: from 17 s (12 atoms, 1,350 k-points) to 2.2 min (48 atoms, 60 k-points, cell with vacuum) on 16 vCPUs (AMD EPYC), summing to 6.5 min.", "r²SCAN single point (12 atoms, 1,350 k-points): 47 s on 4 vCPUs (Intel Xeon 6975P-C).", "Together these used 4.7 vCPU-hours.", "These runs were for 5 cuts of its faces together."]}}